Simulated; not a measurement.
{"material": "amorphous La₀.₇Ta₀.₃O₁.₈ on Ge", "family": "amorphous insulators on silicon, germanium and other cubic channels", "design": {"channel": "Ge", "host": "La", "guest": "Ta", "share": 0.3, "nitrogen": 0}, "what": "one periodic stack of amorphous La₀.₇Ta₀.₃O₁.₈ and Ge(001), with two interfaces", "formula": "La28Ta12Ge88O88", "method": "A stack is periodic, with two abrupt interfaces on Ge(001), and has no native oxide, interlayer, hydrogen or fixed charge. The insulator has just enough extra anions to take the electrons of the faces' cut bonds. The insulator was melted and quenched between the faces by the learned potential PET-MAD, with every mass set to 25 u, under restraints that keep the channel whole, its back bonds free of anions, the anions apart and the film unpolarised. Then r²SCAN relaxed it for up to about eight steps at one k-point, with the channel's inner planes held, and lined up the two sides by the potentials at their atoms. The insulator's edges are medians over 6 cells of the glass alone, which PET-MAD quenched and r²SCAN relaxed. They are from PBE0 with 1/ε∞ of exact exchange, in one snapshot of PET-MAD's zero-point and 300 K vibrations. The channel's edges are HSE06's at r²SCAN's lattice, with the valence edge raised as spin–orbit coupling raises r²SCAN's. The code is our DFT code, but for the channel's lattice and spin–orbit shift and the glass's ε∞, which are VASP's.", "check_against_measurements": {"summary": "This method failed its check, against internal photoemission from one group on 12 channels and photoemission from seven groups on silicon. Between channels, a change in the insulator's conduction edge over the channel's valence edge was 0.68 eV off (root mean square), where 0.5 was allowed and predicting no change gives 0.70. A change of insulator was 0.69 eV off for electrons, against 0.64, and 0.87 for holes, against 0.92. Without silica, both were about twice as far off as predicting no change. Against internal photoemission, the conduction edges of insulators other than silica lay 0.5 eV too low on silicon, on average, and 0.5 eV too high on germanium. Barriers for holes were 0.7 eV too high on average, and Al₂O₃'s and HfO₂'s on silicon 0.9 to 2.3 eV too high. Nine of the alloy channels weren't compared, SiGe among them. The channel's gap, which the barrier for electrons subtracts, is unchecked, as are the density, the permittivity and the bonds.", "properties": {}}, "caveats": ["The potential feels no long-range field, and it sets where the ions near the interface end up, and so the interface's dipole. Melting eight pairs again in r²SCAN moved their mean barriers by up to 0.7 eV, and the standard errors leave that out.", "A stack has a gap if r²SCAN gives it over 0.3 eV at its one k-point. The others are averaged in, and the mean is unsound if they are the majority.", "By our own rule, a cell is partly crystallised if its cations' strongest Bragg peak is over half a perfect crystal's. Glassy ones have 0.15 to 0.4 of it, and some lie between.", "The hybrid's gaps of these glasses can miss those of real films by about 2 eV either way. Silica's is 9.9 eV against a measured 8.9 (Afanas'ev and Stesmans, 2000)."], "against_photoemission": "This very pair wasn't compared. In the check's Hf₂La₂O₇ on Ge, the insulator's conduction edge over the channel's valence edge is 0.71 eV above one group's measured value, and the barrier for holes is 0.65 eV below what follows from that group's gap of the insulator. This design may miss by another amount.", "this_stack": {"electron_barrier_ev": 2.745, "hole_barrier_ev": 2.307, "r2scan_gap_at_one_k_point_ev": 0.981}, "mean_of_all_stacks": {"electron_barrier_ev": 2.734, "hole_barrier_ev": 2.319, "percent_with_a_gap": 80.0}, "partly_crystallised": false, "strongest_bragg_peak_of_the_cations": 0.344, "mean_atom_of_the_channel_faces": {"bonds_to_insulator_anions": 2.0, "bonds_to_insulator_cations": 0.0, "bonds_along_the_face": 0.0, "share_with_under_four_bonds": 0.0}, "largest_force_left_ev_angstrom": 0.169, "quench_ps": 13.8, "structure_from_learned_potential": {"lattice_angstrom": [[11.361, 0.0, 0.0], [0.0, 11.361, 0.0], [0.0, 0.0, 31.512]], "sites_fractional": [["Ge", 0.0297, 0.0132, 0.4577], ["Ge", 0.2455, 0.2291, 0.4536], ["Ge", 0.0033, 0.4787, 0.4517], ["Ge", 0.2751, 0.7554, 0.4497], ["Ge", 0.4785, 0.9707, 0.4521], ["Ge", 0.7752, 0.2614, 0.4487], ["Ge", 0.525, 0.5066, 0.4446], ["Ge", 0.7388, 0.7383, 0.4461], ["Ge", 0.1361, 0.3676, 0.4061], ["Ge", 0.3763, 0.1159, 0.4069], ["Ge", 0.1337, 0.8754, 0.4088], ["Ge", 0.3802, 0.6197, 0.4034], ["Ge", 0.6348, 0.3668, 0.4028], ["Ge", 0.8864, 0.1149, 0.4085], ["Ge", 0.6239, 0.8774, 0.4046], ["Ge", 0.8872, 0.6229, 0.4077], ["Ge", 0.002, 0.2476, 0.3618], ["Ge", 0.2494, 0.9998, 0.3607], ["Ge", 0.005, 0.7536, 0.3628], ["Ge", 0.251, 0.4983, 0.3605], ["Ge", 0.4985, 0.2458, 0.3616], ["Ge", 0.7527, 0.0017, 0.3619], ["Ge", 0.5012, 0.7507, 0.3598], ["Ge", 0.7563, 0.5026, 0.3608], ["Ge", 0.125, 0.125, 0.3155], ["Ge", 0.375, 0.375, 0.3155], ["Ge", 0.125, 0.625, 0.3155], ["Ge", 0.375, 0.875, 0.3155], ["Ge", 0.625, 0.125, 0.3155], ["Ge", 0.875, 0.375, 0.3155], ["Ge", 0.625, 0.625, 0.3155], ["Ge", 0.875, 0.875, 0.3155], ["Ge", 0.0, 0.0, 0.2704], ["Ge", 0.25, 0.25, 0.2704], ["Ge", 0.0, 0.5, 0.2704], ["Ge", 0.25, 0.75, 0.2704], ["Ge", 0.5, 0.0, 0.2704], ["Ge", 0.75, 0.25, 0.2704], ["Ge", 0.5, 0.5, 0.2704], ["Ge", 0.75, 0.75, 0.2704], ["Ge", 0.125, 0.375, 0.2253], ["Ge", 0.375, 0.125, 0.2253], ["Ge", 0.125, 0.875, 0.2253], ["Ge", 0.375, 0.625, 0.2253], ["Ge", 0.625, 0.375, 0.2253], ["Ge", 0.875, 0.125, 0.2253], ["Ge", 0.625, 0.875, 0.2253], ["Ge", 0.875, 0.625, 0.2253], ["Ge", 0.0, 0.25, 0.1803], ["Ge", 0.25, 0.0, 0.1803], ["Ge", 0.0, 0.75, 0.1803], ["Ge", 0.25, 0.5, 0.1803], ["Ge", 0.5, 0.25, 0.1803], ["Ge", 0.75, 0.0, 0.1803], ["Ge", 0.5, 0.75, 0.1803], ["Ge", 0.75, 0.5, 0.1803], ["Ge", 0.125, 0.125, 0.1352], ["Ge", 0.375, 0.375, 0.1352], ["Ge", 0.125, 0.625, 0.1352], ["Ge", 0.375, 0.875, 0.1352], ["Ge", 0.625, 0.125, 0.1352], ["Ge", 0.875, 0.375, 0.1352], ["Ge", 0.625, 0.625, 0.1352], ["Ge", 0.875, 0.875, 0.1352], ["Ge", 0.0027, 0.9996, 0.0923], ["Ge", 0.2528, 0.2498, 0.0899], ["Ge", 0.0034, 0.4988, 0.0895], ["Ge", 0.2587, 0.7439, 0.0873], ["Ge", 0.5045, 0.9972, 0.0878], ["Ge", 0.7501, 0.2498, 0.0862], ["Ge", 0.5049, 0.4953, 0.0866], ["Ge", 0.7511, 0.7521, 0.0911], ["Ge", 0.1333, 0.3788, 0.044], ["Ge", 0.3829, 0.1298, 0.0448], ["Ge", 0.1366, 0.8865, 0.0484], ["Ge", 0.3851, 0.6188, 0.0376], ["Ge", 0.6323, 0.3772, 0.0365], ["Ge", 0.8843, 0.1191, 0.0449], ["Ge", 0.6364, 0.8741, 0.0423], ["Ge", 0.8832, 0.634, 0.0482], ["Ge", 0.0238, 0.2339, 0.0025], ["Ge", 0.2374, 0.0261, 0.001], ["Ge", 0.0048, 0.772, 0.0064], ["Ge", 0.2744, 0.4672, 0.9924], ["Ge", 0.4874, 0.2569, 0.9933], ["Ge", 0.7937, 0.9712, 0.998], ["Ge", 0.5372, 0.7305, 0.9955], ["Ge", 0.753, 0.5335, 0.999], ["La", 0.0607, 0.6246, 0.649], ["O", 0.5884, 0.3126, 0.5922], ["O", 0.0842, 0.2993, 0.5814], ["La", 0.5769, 0.2685, 0.8673], ["O", 0.1139, 0.8363, 0.6293], ["O", 0.3507, 0.3406, 0.8647], ["O", 0.0954, 0.9073, 0.7827], ["O", 0.6053, 0.0735, 0.5764], ["O", 0.2613, 0.8566, 0.8644], ["Ta", 0.3554, 0.0881, 0.6688], ["O", 0.7731, 0.8372, 0.8847], ["O", 0.8861, 0.3708, 0.4628], ["Ta", 0.233, 0.4997, 0.8782], ["La", 0.5231, 0.4706, 0.7215], ["Ta", 0.8119, 0.4737, 0.6993], ["La", 0.3842, 0.9763, 0.8153], ["O", 0.9525, 0.2876, 0.957], ["O", 0.4323, 0.6596, 0.552], ["O", 0.8977, 0.8611, 0.9775], ["La", 0.8101, 0.5214, 0.8101], ["La", 0.1723, 0.1172, 0.557], ["O", 0.7563, 0.0303, 0.9487], ["Ta", 0.8649, 0.3774, 0.9152], ["O", 0.6481, 0.6438, 0.8393], ["O", 0.139, 0.641, 0.8751], ["O", 0.912, 0.7676, 0.667], ["O", 0.7615, 0.785, 0.4983], ["O", 0.1104, 0.4315, 0.6719], ["O", 0.4872, 0.4558, 0.4957], ["O", 0.7179, 0.3365, 0.8249], ["O", 0.1225, 0.3655, 0.8762], ["O", 0.991, 0.9864, 0.6959], ["O", 0.68, 0.1091, 0.7219], ["La", 0.2777, 0.7661, 0.9273], ["O", 0.9255, 0.8297, 0.5826], ["O", 0.6867, 0.0916, 0.8704], ["O", 0.7271, 0.8498, 0.7132], ["O", 0.4877, 0.434, 0.7985], ["O", 0.5961, 0.5633, 0.6093], ["La", 0.2828, 0.4924, 0.5237], ["O", 0.3036, 0.2693, 0.5041], ["O", 0.3261, 0.1066, 0.609], ["O", 0.2872, 0.9778, 0.9512], ["O", 0.4187, 0.0784, 0.8758], ["O", 0.6734, 0.3707, 0.6682], ["O", 0.6922, 0.5952, 0.6948], ["O", 0.8511, 0.5058, 0.6387], ["La", 0.6521, 0.1457, 0.6427], ["O", 0.8171, 0.7382, 0.7975], ["Ta", 0.3919, 0.6132, 0.6092], ["La", 0.5633, 0.9876, 0.9173], ["O", 0.7254, 0.9519, 0.7968], ["La", 0.1234, 0.4953, 0.7535], ["O", 0.4431, 0.2225, 0.6788], ["O", 0.1863, 0.2533, 0.7962], ["O", 0.3864, 0.5378, 0.665], ["O", 0.216, 0.5033, 0.9423], ["O", 0.2922, 0.7771, 0.7905], ["Ta", 0.9699, 0.9218, 0.6384], ["O", 0.7236, 0.4276, 0.7494], ["O", 0.2262, 0.6316, 0.5954], ["O", 0.0585, 0.4798, 0.5042], ["Ta", 0.6986, 0.8008, 0.8346], ["Ta", 0.1362, 0.7933, 0.8251], ["O", 0.1291, 0.1334, 0.4741], ["O", 0.9055, 0.2546, 0.8736], ["La", 0.9475, 0.787, 0.7418], ["O", 0.465, 0.6474, 0.7453], ["O", 0.1053, 0.1259, 0.8692], ["La", 0.1209, 0.7995, 0.5536], ["Ta", 0.0493, 0.2564, 0.8345], ["La", 0.2672, 0.1786, 0.9096], ["La", 0.3386, 0.7724, 0.7137], ["O", 0.8565, 0.5154, 0.9572], ["O", 0.4315, 0.1922, 0.7964], ["O", 0.6321, 0.62, 0.4587], ["O", 0.8886, 0.3155, 0.7052], ["O", 0.9747, 0.3818, 0.7976], ["O", 0.7366, 0.2257, 0.5016], ["O", 0.3607, 0.4434, 0.5863], ["La", 0.7852, 0.9452, 0.5522], ["O", 0.5374, 0.8537, 0.842], ["O", 0.3898, 0.8494, 0.4692], ["O", 0.3171, 0.3861, 0.7409], ["O", 0.5179, 0.0324, 0.5005], ["O", 0.1517, 0.6742, 0.7097], ["O", 0.4916, 0.9955, 0.6549], ["La", 0.4407, 0.6414, 0.8188], ["O", 0.1365, 0.1396, 0.979], ["O", 0.7994, 0.9747, 0.63], ["O", 0.4811, 0.8014, 0.9501], ["O", 0.2132, 0.6853, 0.4939], ["La", 0.8758, 0.0425, 0.8832], ["O", 0.6508, 0.6352, 0.9752], ["La", 0.6309, 0.6375, 0.5368], ["O", 0.8958, 0.507, 0.8778], ["La", 0.9417, 0.6944, 0.9074], ["O", 0.9683, 0.1408, 0.7968], ["O", 0.2596, 0.9344, 0.5507], ["O", 0.7637, 0.4786, 0.555], ["La", 0.5395, 0.2251, 0.5296], ["O", 0.2554, 0.4999, 0.8161], ["O", 0.4959, 0.9187, 0.752], ["La", 0.7083, 0.7502, 0.6479], ["Ta", 0.7002, 0.4242, 0.6104], ["O", 0.4259, 0.7615, 0.6346], ["O", 0.0238, 0.0598, 0.6068], ["O", 0.9957, 0.9679, 0.5094], ["La", 0.1198, 0.0848, 0.7429], ["O", 0.643, 0.8118, 0.5776], ["O", 0.7102, 0.349, 0.9194], ["O", 0.9274, 0.5662, 0.727], ["O", 0.0838, 0.7245, 0.961], ["La", 0.9995, 0.2506, 0.647], ["La", 0.2897, 0.3611, 0.6515], ["La", 0.4553, 0.921, 0.5806], ["O", 0.0144, 0.8447, 0.8639], ["La", 0.7984, 0.2369, 0.7707], ["O", 0.0589, 0.6707, 0.7947], ["La", 0.9135, 0.3479, 0.5412], ["Ta", 0.3525, 0.3351, 0.7991], ["O", 0.3635, 0.3453, 0.974], ["Ta", 0.6502, 0.9603, 0.7444], ["O", 0.3692, 0.5952, 0.8869], ["O", 0.5088, 0.1802, 0.9456], ["O", 0.196, 0.1792, 0.6778], ["O", 0.2914, 0.99, 0.7139], ["O", 0.8205, 0.2835, 0.6043]]}, "structure_after_r2scan": {"lattice_angstrom": [[11.361, 0.0, 0.0], [0.0, 11.361, 0.0], [0.0, 0.0, 31.512]], "sites_fractional": [["Ge", 0.0201, 0.0179, 0.4567], ["Ge", 0.2378, 0.2293, 0.4538], ["Ge", 0.9927, 0.4797, 0.4505], ["Ge", 0.2702, 0.7615, 0.451], ["Ge", 0.4773, 0.9696, 0.451], ["Ge", 0.7655, 0.2636, 0.4477], ["Ge", 0.5137, 0.5087, 0.4442], ["Ge", 0.7283, 0.7368, 0.4467], ["Ge", 0.1316, 0.3707, 0.4065], ["Ge", 0.3716, 0.1157, 0.4075], ["Ge", 0.1295, 0.8786, 0.4094], ["Ge", 0.3724, 0.6241, 0.4038], ["Ge", 0.6262, 0.3698, 0.4027], ["Ge", 0.8785, 0.1179, 0.4081], ["Ge", 0.6209, 0.8756, 0.4036], ["Ge", 0.8807, 0.6263, 0.4084], ["Ge", 0.0003, 0.2475, 0.3616], ["Ge", 0.2473, 0.9991, 0.3603], ["Ge", 0.0029, 0.7532, 0.3625], ["Ge", 0.249, 0.4981, 0.3599], ["Ge", 0.4955, 0.2443, 0.361], ["Ge", 0.7505, 0.0003, 0.3608], ["Ge", 0.4984, 0.7489, 0.3592], ["Ge", 0.754, 0.5023, 0.3609], ["Ge", 0.125, 0.125, 0.3155], ["Ge", 0.375, 0.375, 0.3155], ["Ge", 0.125, 0.625, 0.3155], ["Ge", 0.375, 0.875, 0.3155], ["Ge", 0.625, 0.125, 0.3155], ["Ge", 0.875, 0.375, 0.3155], ["Ge", 0.625, 0.625, 0.3155], ["Ge", 0.875, 0.875, 0.3155], ["Ge", 0.0, 0.0, 0.2704], ["Ge", 0.25, 0.25, 0.2704], ["Ge", 0.0, 0.5, 0.2704], ["Ge", 0.25, 0.75, 0.2704], ["Ge", 0.5, 0.0, 0.2704], ["Ge", 0.75, 0.25, 0.2704], ["Ge", 0.5, 0.5, 0.2704], ["Ge", 0.75, 0.75, 0.2704], ["Ge", 0.125, 0.375, 0.2253], ["Ge", 0.375, 0.125, 0.2253], ["Ge", 0.125, 0.875, 0.2253], ["Ge", 0.375, 0.625, 0.2253], ["Ge", 0.625, 0.375, 0.2253], ["Ge", 0.875, 0.125, 0.2253], ["Ge", 0.625, 0.875, 0.2253], ["Ge", 0.875, 0.625, 0.2253], ["Ge", 0.0, 0.25, 0.1803], ["Ge", 0.25, 0.0, 0.1803], ["Ge", 0.0, 0.75, 0.1803], ["Ge", 0.25, 0.5, 0.1803], ["Ge", 0.5, 0.25, 0.1803], ["Ge", 0.75, 0.0, 0.1803], ["Ge", 0.5, 0.75, 0.1803], ["Ge", 0.75, 0.5, 0.1803], ["Ge", 0.125, 0.125, 0.1352], ["Ge", 0.375, 0.375, 0.1352], ["Ge", 0.125, 0.625, 0.1352], ["Ge", 0.375, 0.875, 0.1352], ["Ge", 0.625, 0.125, 0.1352], ["Ge", 0.875, 0.375, 0.1352], ["Ge", 0.625, 0.625, 0.1352], ["Ge", 0.875, 0.875, 0.1352], ["Ge", 0.999, 0.0022, 0.0926], ["Ge", 0.2493, 0.2521, 0.0906], ["Ge", 0.0006, 0.5004, 0.0908], ["Ge", 0.2549, 0.7462, 0.0882], ["Ge", 0.5012, 0.9987, 0.089], ["Ge", 0.7479, 0.2501, 0.0872], ["Ge", 0.5012, 0.4965, 0.0871], ["Ge", 0.7478, 0.7548, 0.0917], ["Ge", 0.1243, 0.3775, 0.0451], ["Ge", 0.3754, 0.1282, 0.0462], ["Ge", 0.1294, 0.8854, 0.0489], ["Ge", 0.3758, 0.6177, 0.0387], ["Ge", 0.6273, 0.3757, 0.0377], ["Ge", 0.8753, 0.1172, 0.0449], ["Ge", 0.628, 0.8744, 0.043], ["Ge", 0.877, 0.6321, 0.0497], ["Ge", 0.0111, 0.2367, 0.0039], ["Ge", 0.2275, 0.0286, 0.0023], ["Ge", 0.9936, 0.7707, 0.0081], ["Ge", 0.2631, 0.4654, 0.994], ["Ge", 0.4798, 0.2563, 0.9961], ["Ge", 0.781, 0.9711, 0.9976], ["Ge", 0.5238, 0.7312, 0.9977], ["Ge", 0.7424, 0.5355, 0.0017], ["La", 0.0307, 0.6328, 0.6486], ["O", 0.5563, 0.3232, 0.5908], ["O", 0.0501, 0.3069, 0.5794], ["La", 0.5541, 0.2727, 0.8705], ["O", 0.082, 0.843, 0.6278], ["O", 0.3193, 0.35, 0.8661], ["O", 0.0587, 0.9138, 0.7837], ["O", 0.5725, 0.0832, 0.577], ["O", 0.2334, 0.861, 0.8645], ["Ta", 0.3239, 0.0937, 0.6694], ["O", 0.7428, 0.8396, 0.8847], ["O", 0.8759, 0.3728, 0.4613], ["Ta", 0.2075, 0.5024, 0.8793], ["La", 0.4956, 0.4858, 0.7229], ["Ta", 0.7809, 0.4797, 0.6992], ["La", 0.3556, 0.9874, 0.8167], ["O", 0.9384, 0.2933, 0.9597], ["O", 0.4009, 0.6621, 0.5516], ["O", 0.8813, 0.8554, 0.981], ["La", 0.779, 0.5279, 0.8103], ["La", 0.1434, 0.1228, 0.5572], ["O", 0.7418, 0.0255, 0.9485], ["Ta", 0.8466, 0.3808, 0.9167], ["O", 0.6157, 0.6495, 0.8384], ["O", 0.1122, 0.6443, 0.8784], ["O", 0.8799, 0.7742, 0.6653], ["O", 0.7408, 0.789, 0.4985], ["O", 0.0788, 0.4394, 0.6738], ["O", 0.4682, 0.4619, 0.4949], ["O", 0.6911, 0.3384, 0.8262], ["O", 0.0867, 0.3772, 0.8773], ["O", 0.96, 0.9898, 0.6956], ["O", 0.6496, 0.1168, 0.7226], ["La", 0.2567, 0.7715, 0.9267], ["O", 0.8955, 0.8424, 0.5809], ["O", 0.6614, 0.0956, 0.8706], ["O", 0.6939, 0.8545, 0.7131], ["O", 0.4586, 0.4448, 0.7996], ["O", 0.5622, 0.572, 0.6099], ["La", 0.2615, 0.4983, 0.5246], ["O", 0.2929, 0.2697, 0.5045], ["O", 0.2935, 0.1038, 0.6099], ["O", 0.2745, 0.9809, 0.9526], ["O", 0.3989, 0.0876, 0.8782], ["O", 0.6417, 0.3811, 0.668], ["O", 0.6633, 0.6035, 0.6956], ["O", 0.8221, 0.5125, 0.6392], ["La", 0.6195, 0.1551, 0.6438], ["O", 0.7896, 0.7439, 0.7982], ["Ta", 0.3614, 0.6209, 0.6097], ["La", 0.5454, 0.9865, 0.9174], ["O", 0.6939, 0.9566, 0.7963], ["La", 0.0901, 0.5011, 0.7542], ["O", 0.4122, 0.2285, 0.679], ["O", 0.1532, 0.2713, 0.7938], ["O", 0.3535, 0.555, 0.6672], ["O", 0.2011, 0.4889, 0.944], ["O", 0.2574, 0.7858, 0.7902], ["Ta", 0.9376, 0.9296, 0.6367], ["O", 0.6927, 0.4334, 0.75], ["O", 0.1953, 0.6405, 0.5951], ["O", 0.04, 0.4897, 0.5035], ["Ta", 0.6687, 0.8056, 0.8343], ["Ta", 0.1059, 0.8001, 0.8247], ["O", 0.1172, 0.1387, 0.4728], ["O", 0.8861, 0.2555, 0.877], ["La", 0.9162, 0.7906, 0.7406], ["O", 0.4365, 0.661, 0.7471], ["O", 0.0976, 0.1366, 0.8662], ["La", 0.0915, 0.8056, 0.552], ["Ta", 0.0236, 0.2663, 0.8343], ["La", 0.2457, 0.1857, 0.9106], ["La", 0.3063, 0.7792, 0.7139], ["O", 0.8449, 0.5175, 0.9601], ["O", 0.3964, 0.2005, 0.7981], ["O", 0.6223, 0.6192, 0.4586], ["O", 0.857, 0.3204, 0.7053], ["O", 0.9419, 0.3867, 0.7985], ["O", 0.7239, 0.2326, 0.5008], ["O", 0.3279, 0.452, 0.5893], ["La", 0.7495, 0.9553, 0.5508], ["O", 0.5079, 0.8623, 0.8442], ["O", 0.3897, 0.8497, 0.4708], ["O", 0.2914, 0.3984, 0.7406], ["O", 0.5256, 0.0333, 0.498], ["O", 0.1148, 0.6843, 0.7108], ["O", 0.463, 0.0019, 0.6574], ["La", 0.4085, 0.6535, 0.8198], ["O", 0.1274, 0.1439, 0.9819], ["O", 0.7686, 0.9846, 0.6295], ["O", 0.4631, 0.8004, 0.9532], ["O", 0.199, 0.6918, 0.4932], ["La", 0.8531, 0.044, 0.8747], ["O", 0.6379, 0.6352, 0.9789], ["La", 0.5998, 0.6471, 0.5363], ["O", 0.8626, 0.5135, 0.8793], ["La", 0.9181, 0.6991, 0.9082], ["O", 0.9331, 0.1443, 0.8023], ["O", 0.2302, 0.9407, 0.5488], ["O", 0.7336, 0.4933, 0.5557], ["La", 0.5216, 0.2297, 0.5278], ["O", 0.2273, 0.5079, 0.8172], ["O", 0.4637, 0.9267, 0.7539], ["La", 0.6769, 0.7577, 0.6475], ["Ta", 0.6678, 0.4325, 0.6099], ["O", 0.3944, 0.7719, 0.634], ["O", 0.9949, 0.0697, 0.6074], ["O", 0.9799, 0.9765, 0.5082], ["La", 0.0866, 0.0878, 0.7414], ["O", 0.6118, 0.8215, 0.5765], ["O", 0.6924, 0.3524, 0.923], ["O", 0.8938, 0.5713, 0.729], ["O", 0.0679, 0.7236, 0.9622], ["La", 0.968, 0.2608, 0.6458], ["La", 0.2621, 0.372, 0.6566], ["La", 0.4225, 0.9284, 0.5819], ["O", 0.9878, 0.853, 0.866], ["La", 0.7686, 0.2431, 0.7704], ["O", 0.0273, 0.6747, 0.7974], ["La", 0.8854, 0.3636, 0.5407], ["Ta", 0.3239, 0.3471, 0.799], ["O", 0.3586, 0.3475, 0.9786], ["Ta", 0.6179, 0.9666, 0.7439], ["O", 0.3416, 0.6027, 0.8889], ["O", 0.5011, 0.1818, 0.9486], ["O", 0.1661, 0.1867, 0.6786], ["O", 0.2579, 0.9957, 0.7145], ["O", 0.7881, 0.2936, 0.6033]]}, "definitions": "The barrier for holes is the channel's valence edge less the insulator's, and that for electrons is the insulator's conduction edge less the channel's. By our own rule, the glass's valence edge passes over one filled level for every 20 anions, which in oxides usually puts it 0.2 to 0.7 eV under the highest, and with nitrogen can put it further. Its conduction edge passes over up to as many empty levels that are spread over fewer than ten atoms.", "run_times": ["r²SCAN and HSE06 on the channel's crystal in our DFT code (8 atoms): 44 s on 16 vCPUs (Intel Xeon).", "melt, quench and vibrations of the glass with PET-MAD, 6 runs (95 atoms): 2,157 to 3,503 s each on 4 vCPUs (AMD EPYC).", "r²SCAN relaxation of the glass in our DFT code, 6 runs (95 atoms): 153 to 1,189 s each on 16 vCPUs (AMD EPYC, Intel Xeon).", "levels of the glass in our DFT code, once with HSE06 and twice with dielectric-dependent PBE0, 6 runs (95 atoms): 379 to 467 s each on 16 vCPUs (AMD EPYC, Intel Xeon).", "melt and quench of the insulator on the channel with PET-MAD, 10 runs (216 atoms): 802 to 1,340 s each on 16 vCPUs (AMD EPYC).", "r²SCAN relaxation of the stack in our DFT code, 10 runs (216 atoms): 286 to 861 s each on 16 vCPUs (AMD EPYC, Intel Xeon)."]}